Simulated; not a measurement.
{"formula": "LaCuO3", "space_group": "Pm-3m", "property": "thermal expansion", "method": {"name": "harmonic phonons by finite displacements in r²SCAN", "program": "Our DFT code for the forces and phonopy 4.13 for the interpolation, with our own scripts for the force constants and sums", "known_error": "In our tests of r²SCAN, 11 of 136 crystals with a measured structure had an imaginary mode, and in 7 crystals whose lowest mode was at 20i to 73i cm⁻¹, VASP's lay within 9 cm⁻¹ of it."}, "notes": ["The remaining notes are on the crystal's structure and ground state.", "A real form can lie above another if it is made at high pressure or temperature. DFT can also misrank two forms, as r²SCAN puts rutile above anatase, and hcp Co above bcc.", "r²SCAN can choose the wrong magnetic order, or give one to a crystal that really has none."], "caution": "Some of these results are doubtful; see the notes after them.", "values": {"mean_linear_expansion_at_300_K_1e-6_per_K": null}, "structure": {"cell": {"a": 3.841}, "sites": [["La", "1a", 0, 0, 0], ["Cu", "1b", 0.5, 0.5, 0.5], ["O", "3c", 0, 0.5, 0.5]], "relaxed_in": "r²SCAN", "starting_structure": "a measured one from the Crystallography Open Database"}, "ground_state": {"method": "r²SCAN", "program": "our DFT code", "energy_above_hull_meV_per_atom": 18, "magnetic_order": "antiferromagnetic"}, "notes_on_the_results": {"notes": ["No expansion was calculated, since the quasi-harmonic approximation needs every phonon to be real.", "With so small a gap the electrons are smeared by 0.15 eV, as a metal's are, which can put some of them across it.", "There are imaginary modes at 2 of the 5 wavevectors that were calculated. The lowest calculated mode is 163i cm⁻¹ at R. It has 100% of its kinetic energy on O. O moves furthest. So the crystal would distort at 0 K, unless zero-point motion prevents it. Heat can make such a structure stable, which harmonic phonons can't show.", "The remaining notes are on the crystal's structure and ground state.", "The crystal's relaxation began in space group P4/mmm with 5 atoms in the primitive cell, and ended within 0.03 Å of the higher symmetry of space group Pm-3m.", "The crystal lies 18 meV per atom above another structure of this formula, a measured one (COD 1551940) in space group R-3c.", "Without a U, the gap in r²SCAN of a compound with moments on an open d shell can be several times too narrow."]}, "run_times": {"this_property": ["Our DFT code, r²SCAN single point (10 atoms, 10×10×10 k-mesh, spin-polarised): 14 s on 4 vCPUs (AMD EPYC).", "Our DFT code, r²SCAN single point, 11 runs (spin-polarised): from 41 s (10 atoms, 10×10×10 k-mesh) to 1.8 min (20 atoms, 500 k-points) on 16 vCPUs (AMD EPYC), summing to 14 min.", "phonopy, phonon spectrum and thermal properties from given force constants (5 atoms): 2 s on 4 vCPUs (AMD EPYC).", "phonopy, phonon density of states from given force constants (5 atoms): 2 s on 4 vCPUs (AMD EPYC).", "Together these used 3.6 vCPU-hours."]}}